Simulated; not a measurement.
{"material": "HfO2 with Al on 6.25% of the cation sites and Nb on 6.25% of the cation sites, stress-free", "series": ["Fluorite oxides with 2 Al on cation sites and 2 Nb on cation sites, in a cell of 32 formula units, stress-free: the host changes", "HfO2 with n Al on cation sites and n Nb on cation sites, in a cell of 32 formula units, stress-free: the number n changes", "HfO2 with 2 X on cation sites and 2 Nb on cation sites, in a cell of 32 formula units, stress-free: the element X changes", "HfO2 with 2 Al on cation sites and 2 X on cation sites, in a cell of 32 formula units, stress-free: the element X changes"], "method": "Plane-wave PAW DFT in our DFT code, with static nuclei, in a neutral periodic cell of 32 formula units, Hf28Al2Nb2O64. Structures were searched with the learned potential PET-MAD, which also proposed the steps, and relaxed on r²SCAN+rVV10's forces at the k-point (¼, ¼, ¼). Values in r²SCAN, PBEsol and LDA are each relaxed again in that functional, on its own lattice, and HSE06's are single points on the r²SCAN+rVV10 structures. Energies, gaps and charges are taken on four k-points that include Γ, after a search for lower electronic states, which also tries spin in the main method, and in the others if the gap is narrow. A gap is between the last filled and the first empty level there, a defect's included. The smooth cutoff is centred at 570 eV, or 510 eV in HSE06. The cell's edges are free and its angles held. The polar phase's long axis is a, its polar and spacer layers alternate along b, and its polar axis is c. Space groups are those of the pure oxides. The starting state was tested for a plateau by relaxing its atoms further, towards 0.001 eV/Å, and then its cell if they moved, and any fall of over 0.5 meV per formula unit was kept. The reversed states and any minimum on a route weren't tested so. The cations are in one fixed quasi-random arrangement. Coordinations are Hoppe's effective ones, with their weighted bond lengths. The dopants' and vacancies' sites aren't searched again in the reversed state, so it can differ in energy. Uniform reversal is a climbing elastic band on which the rows of anions along c are held in step, as is the ions' net shift along a and b. The atoms are otherwise free. A barrier is its top over the starting state. That top wasn't tested for a second unstable direction, so a lower way may lie beside it. The polarisation is half the charge that a reversal moves along c, by Berry phases. Those phases, and the images' and the reversed state's energies, are at (¼, ¼, ¼). The steepest slope is the field along c at which the band's own path would run downhill throughout. Nothing is relaxed in a field, so it only estimates the intrinsic coercive field. Real films switch by nuclei and moving walls, at lower fields. The free path holds no atoms, and its barrier depends on the cell's size. It was searched with PET-MAD, on which its way between the saddles rests. The other methods have only the saddle that is highest in the main one.", "known_errors": ["The checks against measurements give mean differences, for r²SCAN+rVV10 unless another method is named. Our marks were set beforehand. A value's is in brackets, and changes between compositions or stresses have to be within 50% of their size, with 80% going the right way.", "The polarisation by the tetragonal route, against spontaneous ones inferred from Y-doped HfO2 films: 12% off on 3 values (mark 20%). This met our marks.", "That polarisation, against √3 times the remanent one of (111) HfO2 films with Ce, Y or Zr: 2.1 times as large on 5 values (mark 20%); the changes are 46% off; 2 of 2 go the right way. This missed our marks. A remanent value counts only the part of a film that is polar and switches.", "The steepest slope of a uniform reversal's energy against its polarisation, on the route where it's least, against the coercive fields along c of (111) HfO2 films with Ce, Y or Zr: 7.7 times as large on 5 values (mark 50%). This missed our marks. Films switch by nuclei and moving walls.", "Barriers have no measured values. Other dopants weren't checked, nor the effects of vacancies or strain.", "VASP's r²SCAN+rVV10 differs by 4% on 22 barriers (of 74 meV per formula unit on average).", "In undoped crystals, on 24 barriers (of 106 meV per formula unit on average), the differences from the RPA are 5% for r²SCAN+rVV10, 7% for r²SCAN, 5% for PBEsol, 9% for LDA and 12% for HSE06.", "The free path is searched twice, the second time harder, and the lower sound one is kept. ", "Our DFT code warns that the Berry phases' mesh is coarse, but 2×2×4 k-points changed 15 polarisations by 0.3% at most.", "Another quasi-random arrangement of the dopants changed 48 uniform barriers by 11% on average, and 37 meV per formula unit at most."], "starting_state": {"r²SCAN+rVV10": {"a_b_c_A": [5.235, 4.979, 5.021], "volume_per_cation_site_A3": 32.72, "by_element": {"Al": {"coordination": 5.7, "bond_A": 1.963, "bader_charge_e": 2.6}, "Hf": {"coordination": 6.7, "bond_A": 2.124, "bader_charge_e": 2.73}, "Nb": {"coordination": 6.4, "bond_A": 2.033, "bader_charge_e": 2.88}, "O": {"coordination": 3.3, "bond_A": 2.105, "bader_charge_e": -1.36}}, "mean_anion_shifts_from_fluorite_A": {"tetragonal_along_a": 0.373, "polar_along_c": 0.259, "antipolar_along_c": 0.284}}, "gap_eV": {"r²SCAN+rVV10": 3.58, "HSE06": 4.71}}, "uniform_reversal": {"by the tetragonal structure": {"motion": "The threefold oxygens go back through their fluorite sites, and the same layers end polar.", "barrier_meV_per_formula_unit": {"r²SCAN+rVV10": 48.9, "r²SCAN": 42.3, "PBEsol": 50.9, "LDA": 55.7, "HSE06": 38.1}, "polarisation_uC_per_cm2": {"r²SCAN+rVV10": 49.5, "r²SCAN": 46.4, "PBEsol": 50.1, "LDA": 53.3}, "steepest_slope_as_a_field_there_and_back_MV_per_cm": {"r²SCAN+rVV10": [11.9, 12.6], "r²SCAN": [9.9, 10.5], "PBEsol": [11.8, 12.9], "LDA": [13.6, 15.2]}, "reversed_state's_energy_meV_per_formula_unit": {"r²SCAN+rVV10": 3.4, "r²SCAN": 3.4, "PBEsol": 3.5, "LDA": 3.3}, "r²SCAN+rVV10": {"tetragonal_minimum": "a distorted one, in which only 39% of the Hf and Zr that could have eight bonds keep them", "anions'_mean_travel_against_the_cations_A": 0.517, "effective_charge_of_an_anion_over_that_travel_e": -1.95, "images": {"charge_switched_uC_per_cm2": [0.0, 7.4, 14.8, 21.8, 27.4, 39.0, 47.1, 54.1, 63.3, 70.6, 81.5, 90.8, 98.9], "energy_meV_per_formula_unit": [0.0, 9.5, 27.2, 38.8, 41.5, 33.7, 26.9, 33.8, 45.5, 49.2, 14.9, 3.4], "largest_force_left_eV_per_A": 0.04}}, "top": {"r²SCAN+rVV10": {"a_b_c_A": [5.262, 5.022, 5.032], "volume_per_cation_site_A3": 33.24, "by_element": {"Al": {"coordination": 4.0, "bond_A": 1.834, "bader_charge_e": 2.59}, "Hf": {"coordination": 6.2, "bond_A": 2.108, "bader_charge_e": 2.73}, "Nb": {"coordination": 5.2, "bond_A": 1.98, "bader_charge_e": 2.87}, "O": {"coordination": 3.0, "bond_A": 2.079, "bader_charge_e": -1.37}}, "mean_anion_shifts_from_fluorite_A": {"tetragonal_along_a": 0.37, "polar_along_c": -0.109, "antipolar_along_c": -0.134}}, "gap_eV": {"r²SCAN+rVV10": 3.7, "HSE06": 4.8}}}, "with the layers changing roles": {"motion": "The spacer layers turn polar as the polar ones turn into spacers. Halfway is the Pbcn structure, or the tetragonal one where the antipolar shift vanishes.", "barrier_meV_per_formula_unit": {"r²SCAN+rVV10": 50.9, "PBEsol": 52.4, "HSE06": 18.4}, "HSE06_along_the_band": {"about": "The r²SCAN+rVV10 top is image 9, where the start is 0. HSE06 was run on each inner image whose r²SCAN+rVV10 energy over the start is positive and exceeds 80% of HSE06's at that top, and its highest counts as its top. Its own path wasn't relaxed.", "energy_by_image_meV_per_formula_unit": {"2": 15.2, "3": 12.6, "4": 0.3, "6": -32.6, "7": -19.9, "8": 1.4, "9": 14.7, "10": 18.4, "11": 10.9}}, "polarisation_uC_per_cm2": {"r²SCAN+rVV10": 49.2, "r²SCAN": 45.9, "PBEsol": 49.9, "LDA": 53.3}, "steepest_slope_as_a_field_there_and_back_MV_per_cm": {"r²SCAN+rVV10": [10.8, 10.7], "r²SCAN": [14.7, 15.3], "PBEsol": [11.2, 11.1], "LDA": [15.9, 14.2]}, "reversed_state's_energy_meV_per_formula_unit": {"r²SCAN+rVV10": 9.8, "r²SCAN": 9.3, "PBEsol": 9.1, "LDA": 9.2}, "antipolar_shift_near_halfway_A": {"r²SCAN+rVV10": 0.39, "r²SCAN": 0.4, "PBEsol": 0.39, "LDA": 0.38}, "r²SCAN+rVV10": {"anions'_mean_travel_against_the_cations_A": 0.514, "effective_charge_of_an_anion_over_that_travel_e": -1.96, "images": {"charge_switched_uC_per_cm2": [0.0, 10.1, 21.8, 33.8, 39.2, 44.5, 48.9, 53.2, 59.2, 65.2, 77.2, 88.3, 98.5], "energy_meV_per_formula_unit": [0.0, 11.2, 36.5, 49.8, 45.7, 34.9, 28.5, 34.8, 46.8, 51.1, 39.3, 19.5, 9.8], "largest_force_left_eV_per_A": 0.03}}, "top": {"r²SCAN+rVV10": {"a_b_c_A": [5.473, 4.957, 5.077], "volume_per_cation_site_A3": 34.43, "by_element": {"Al": {"coordination": 5.8, "bond_A": 1.944, "bader_charge_e": 2.6}, "Hf": {"coordination": 5.8, "bond_A": 2.084, "bader_charge_e": 2.73}, "Nb": {"coordination": 5.5, "bond_A": 1.978, "bader_charge_e": 2.9}, "O": {"coordination": 2.9, "bond_A": 2.065, "bader_charge_e": -1.37}}, "mean_anion_shifts_from_fluorite_A": {"tetragonal_along_a": 0.485, "polar_along_c": -0.092, "antipolar_along_c": 0.313}}, "gap_eV": {"r²SCAN+rVV10": 3.85, "HSE06": 4.96}}}, "across the cation planes": {"motion": "The threefold oxygens go on through a plane of cations, by the Pbcm structure. That moves charge the opposite way to the other two routes.", "barrier_meV_per_formula_unit": {"r²SCAN+rVV10": 154.0, "r²SCAN": 168.8, "PBEsol": 153.7, "LDA": 150.1, "HSE06": 183.9}, "polarisation_uC_per_cm2": {"r²SCAN+rVV10": 74.0, "r²SCAN": 76.8, "PBEsol": 73.5, "LDA": 71.9}, "steepest_slope_as_a_field_there_and_back_MV_per_cm": {"r²SCAN+rVV10": [16.0, 16.1], "r²SCAN": [17.2, 17.6], "PBEsol": [16.4, 15.7], "LDA": [16.6, 15.9]}, "reversed_state's_energy_meV_per_formula_unit": {"r²SCAN+rVV10": 3.2, "r²SCAN": 2.4, "PBEsol": 3.3, "LDA": 2.8}, "r²SCAN+rVV10": {"anions'_mean_travel_against_the_cations_A": 0.744, "effective_charge_of_an_anion_over_that_travel_e": -2.03, "images": {"charge_switched_uC_per_cm2": [0.0, 7.5, 19.0, 34.0, 52.0, 71.8, 94.2, 113.5, 128.4, 140.7, 148.1], "energy_meV_per_formula_unit": [0.0, 8.2, 41.3, 89.3, 134.9, 154.1, 131.4, 86.4, 45.3, 9.4, 3.2], "largest_force_left_eV_per_A": 0.04}}, "top": {"r²SCAN+rVV10": {"a_b_c_A": [5.225, 4.925, 4.953], "volume_per_cation_site_A3": 31.87, "by_element": {"Al": {"coordination": 5.4, "bond_A": 1.955, "bader_charge_e": 2.6}, "Hf": {"coordination": 6.3, "bond_A": 2.116, "bader_charge_e": 2.72}, "Nb": {"coordination": 5.7, "bond_A": 1.993, "bader_charge_e": 2.86}, "O": {"coordination": 3.1, "bond_A": 2.083, "bader_charge_e": -1.36}}, "mean_anion_shifts_from_fluorite_A": {"tetragonal_along_a": 0.366, "polar_along_c": 0.611, "antipolar_along_c": 0.612}}, "gap_eV": {"r²SCAN+rVV10": 3.62, "HSE06": 4.73}}}}, "easiest_uniform_route": {"r²SCAN+rVV10": "by the tetragonal structure or with the layers changing roles (within 2 meV)", "PBEsol": "by the tetragonal structure or with the layers changing roles (within 2 meV)", "LDA": "by the tetragonal structure", "HSE06": "with the layers changing roles"}, "lowest_free_path_found": {"search": "PET-MAD relaxed 14 paths, towards 3 reversed states. The one that was kept, by its r²SCAN+rVV10 top, began as the route by the tetragonal structure, taken as a moving front. It has 2 high summits in PET-MAD, of which r²SCAN+rVV10 refined 1.", "barrier_meV_per_formula_unit": {"r²SCAN+rVV10": 37.5, "PBEsol": 36.9, "LDA": 40.3}, "r²SCAN+rVV10": {"barrier_eV_per_cell": 1.2, "barrier_over_the_lowest_uniform_one": 0.77, "rows_of_oxygen_at_the_top": {"under a fifth of the way": 0, "on their way": 6, "over four fifths of the way": 2}}, "top": {"r²SCAN+rVV10": {"a_b_c_A": [5.241, 5.017, 5.033], "volume_per_cation_site_A3": 33.09, "by_element": {"Al": {"coordination": 4.5, "bond_A": 1.857, "bader_charge_e": 2.59}, "Hf": {"coordination": 6.2, "bond_A": 2.113, "bader_charge_e": 2.73}, "Nb": {"coordination": 5.5, "bond_A": 1.991, "bader_charge_e": 2.87}, "O": {"coordination": 3.0, "bond_A": 2.084, "bader_charge_e": -1.37}}, "mean_anion_shifts_from_fluorite_A": {"tetragonal_along_a": 0.357, "polar_along_c": -0.085, "antipolar_along_c": -0.116}}, "gap_eV": {"r²SCAN+rVV10": 3.68, "HSE06": 4.81}}}, "changes": {"from": "HfO2, stress-free", "the barrier to uniform reversal by the tetragonal structure, in meV per formula unit": {"r²SCAN+rVV10": -36.7, "r²SCAN": -42.3, "PBEsol": -28.9, "LDA": -23.2, "HSE06": -42.1, "methods_agree_on_the_sign": "yes"}, "the barrier to uniform reversal with the layers changing roles, in meV per formula unit": {"HSE06": -33.6, "methods_agree_on_the_sign": "yes"}, "the barrier to uniform reversal across the cation planes, in meV per formula unit": {"r²SCAN+rVV10": -13.7, "r²SCAN": -13.2, "PBEsol": -16.8, "LDA": -16.1, "HSE06": -16.2, "methods_agree_on_the_sign": "yes"}, "the barrier on the lowest free path found, in meV per formula unit": {"methods_agree_on_the_sign": "yes", "note": "The two paths lead to different reversed states, by different routes, which the methods can rank differently."}, "the polarisation that reverses by the tetragonal structure, in μC/cm²": {"r²SCAN+rVV10": -4.4, "r²SCAN": -5.8, "PBEsol": -4.3, "LDA": -3.6, "methods_agree_on_the_sign": "yes"}, "the polarisation that reverses across the cation planes, in μC/cm²": {"r²SCAN+rVV10": 5.8, "r²SCAN": 7.5, "PBEsol": 5.8, "LDA": 4.5, "methods_agree_on_the_sign": "yes"}}, "r²SCAN+rVV10_structure_at_the_top_by_the_tetragonal_structure": {"cell_A": [[10.524, 0.0, 0.0], [0.0, 10.044, 0.0], [0.0, 0.0, 10.063]], "fractional_positions": {"Al": "0.9938 0.9939 0.0322; 0.4899 0.4995 0.5043", "Hf": "0.9861 0.0071 0.5383; 0.0033 0.2301 0.2749; 0.0070 0.2369 0.7976; 0.9919 0.4957 0.0304; 0.9961 0.5041 0.5276; 0.0013 0.7588 0.2703; 0.0045 0.7596 0.7919; 0.2738 0.9975 0.2705; 0.2631 0.9911 0.7749; 0.2396 0.2342 0.0349; 0.2340 0.2380 0.5395; 0.2458 0.4881 0.7746; 0.2421 0.7404 0.0241; 0.2331 0.7457 0.5171; 0.4980 0.0017 0.0132; 0.4896 0.0069 0.5235; 0.5088 0.2489 0.2767; 0.5040 0.2710 0.7478; 0.4854 0.5089 0.0141; 0.5140 0.7353 0.2794; 0.7570 0.0015 0.2737; 0.7537 0.0226 0.7827; 0.7185 0.2597 0.0131; 0.7428 0.2558 0.5180; 0.7663 0.5040 0.2776; 0.7713 0.5177 0.7723; 0.7326 0.7555 0.0290; 0.7534 0.7559 0.5269", "Nb": "0.2552 0.5008 0.2780; 0.5038 0.7361 0.7511", "O": "0.1604 0.1299 0.1829; 0.0952 0.1320 0.4253; 0.1407 0.1135 0.6730; 0.0892 0.1117 0.9362; 0.0800 0.3552 0.1346; 0.1757 0.3743 0.3877; 0.0860 0.3589 0.6393; 0.1576 0.3514 0.8878; 0.1529 0.6122 0.1526; 0.0985 0.6224 0.3948; 0.1575 0.6087 0.6404; 0.0993 0.6131 0.9013; 0.0830 0.8630 0.1174; 0.1606 0.8688 0.3731; 0.0851 0.8581 0.6299; 0.1703 0.8501 0.8715; 0.4047 0.1330 0.1506; 0.3536 0.1377 0.4052; 0.3907 0.1283 0.6551; 0.3404 0.1112 0.9122; 0.3222 0.4004 0.1292; 0.4209 0.4072 0.3659; 0.3403 0.3797 0.6325; 0.4027 0.3835 0.8780; 0.3984 0.6432 0.1337; 0.3422 0.6399 0.3777; 0.4192 0.6268 0.6212; 0.3475 0.6314 0.8783; 0.3333 0.8977 0.1067; 0.4193 0.8890 0.3701; 0.3370 0.8833 0.6173; 0.4272 0.8791 0.8561; 0.6537 0.1130 0.1382; 0.6016 0.1086 0.3925; 0.6429 0.1292 0.6435; 0.5885 0.1377 0.8878; 0.5652 0.3546 0.1083; 0.6762 0.3408 0.3457; 0.5786 0.3719 0.5895; 0.6530 0.3815 0.8574; 0.6467 0.6094 0.1447; 0.6003 0.5994 0.4037; 0.6603 0.6414 0.6613; 0.5907 0.6383 0.8928; 0.5814 0.8593 0.1332; 0.6631 0.8515 0.3783; 0.5838 0.8673 0.6337; 0.6636 0.8917 0.8995; 0.9133 0.0943 0.1585; 0.8503 0.1287 0.4024; 0.8926 0.1445 0.6554; 0.8428 0.1558 0.9005; 0.8296 0.3819 0.1190; 0.9203 0.3867 0.3753; 0.8286 0.4068 0.6137; 0.9146 0.4024 0.8672; 0.9053 0.6145 0.1636; 0.8527 0.6293 0.4102; 0.9100 0.6386 0.6575; 0.8509 0.6481 0.9072; 0.8370 0.8566 0.1562; 0.9086 0.8836 0.3975; 0.8345 0.8969 0.6439; 0.9174 0.9092 0.8935"}}, "run_times": ["tighter r²SCAN+rVV10 relaxations of the phases in our DFT code, 15 runs (96 atoms): 64 to 336 s each on 8 vCPUs (AMD EPYC, Intel Xeon).", "one route's r²SCAN+rVV10 relaxations and elastic bands in our DFT code, with starts and steps from PET-MAD, 4 runs (96 atoms): 978 to 2,521 s each on 8 vCPUs (AMD EPYC).", "a search for paths with PET-MAD, and its r²SCAN+rVV10 saddles in our DFT code, 2 runs (96 atoms): 946 to 1,610 s each on 16 vCPUs (AMD EPYC, Intel Xeon).", "r²SCAN+rVV10 single points in our DFT code, with a search for lower electronic states and Bader charges (96 atoms): 1,348 s on 16 vCPUs (AMD EPYC).", "the phases, bands and saddle relaxed again in r²SCAN, in our DFT code, with steps from PET-MAD (96 atoms): 2,940 s on 8 vCPUs (AMD EPYC).", "tighter r²SCAN relaxations of the phases in our DFT code (96 atoms): 523 s on 8 vCPUs (Intel Xeon).", "r²SCAN single points in our DFT code, with a search for lower electronic states (96 atoms): 466 s on 16 vCPUs (AMD EPYC).", "the phases, bands and saddle relaxed again in PBEsol, in our DFT code, with steps from PET-MAD (96 atoms): 2,011 s on 8 vCPUs (AMD EPYC).", "tighter PBEsol relaxations of the phases in our DFT code (96 atoms): 252 s on 8 vCPUs (Intel Xeon).", "PBEsol single points in our DFT code, with a search for lower electronic states (96 atoms): 184 s on 16 vCPUs (Intel Xeon).", "the phases, bands and saddle relaxed again in LDA, in our DFT code, with steps from PET-MAD (96 atoms): 2,109 s on 8 vCPUs (AMD EPYC).", "tighter LDA relaxations of the phases in our DFT code (96 atoms): 231 s on 8 vCPUs (AMD EPYC).", "LDA single points in our DFT code, with a search for lower electronic states (96 atoms): 183 s on 16 vCPUs (AMD EPYC).", "HSE06 single points in our DFT code, with a search for lower electronic states (96 atoms): 94 s on one H200.", "r²SCAN+rVV10 single points in our DFT code, with a search for lower electronic states and Berry phases (96 atoms): 1,436 s on 16 vCPUs (AMD EPYC).", "r²SCAN single points in our DFT code, with a search for lower electronic states and Berry phases (96 atoms): 1,516 s on 16 vCPUs (AMD EPYC).", "PBEsol single points in our DFT code, with a search for lower electronic states and Berry phases (96 atoms): 416 s on 16 vCPUs (AMD EPYC).", "LDA single points in our DFT code, with a search for lower electronic states and Berry phases (96 atoms): 426 s on 16 vCPUs (AMD EPYC).", "r²SCAN+rVV10 single points in our DFT code, with a search for lower electronic states, 2 runs (96 atoms): 199 to 277 s each on 16 vCPUs (AMD EPYC).", "HSE06 single points in our DFT code, with a search for lower electronic states (96 atoms): 93 s on one H100."]}